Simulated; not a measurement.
{"material": "amorphous Si₃₉La₃₁Zr₃₀ oxide", "family": "amorphous high-κ oxides", "design": {"base": "Zr", "second": "La", "second_percent": 31, "third": "Si", "third_percent": 39, "fourth": null, "fourth_percent": 0, "nitrogen": 0}, "nominal_atomic_percent": {"La": 10.9, "O": 64.85, "Si": 13.71, "Zr": 10.54}, "method": "One cell of this glass, which learned potentials quenched from the melt and DFT then relaxed. One cell's values scatter about the glass's. Springs kept the hot anions from pairing. So fast a quench leaves more disorder than a real glass has, and the composition may really crystallise or unmix. VASP then calculated the cells in r²SCAN+rVV10 at one k-point, without spin. A cell counts as relaxed if no force is over 0.15 eV/Å. A learned potential proposes how the ions follow a strain or a field, and directions in which it slides are pinned. That can leave one cell's modulus a fifth too high. The moduli are Voigt's averages, an upper bound. Neighbours are counted within 1.32 times the cation's usual distance to its three nearest anions, and their means are over the cations. The mean bond length averages each kind of bond's median. The formation energy is from the elements' crystals and molecules, whose runs had their own cutoff and k-meshes, with no correction. The electrons' responses are plain r²SCAN's. The spectrum is of independent electrons on a finer mesh, with the empty bands raised by HSE06's shift. Tauc's line is fitted where α is 30,000 to 200,000 per cm, and no gap is given where it ends well below the cells' lowest transitions. The index is at 633 nm, from ε∞ in a finite field, with that spectrum's dispersion.", "check_against_measurements": {"summary": "Against measurements on dense films and bulk glasses of oxides and oxynitrides, this method's mean error, and its root-mean-square error in a change, were: density 1% low and 5% (45 cases); Young's modulus 18% low and 21% (29 cases); index 1% high and 3% (34 cases); dielectric constant κ 3% low and 37% (76 cases); Tauc gap 13% low and 23% (31 cases, and 1 with no value). Over amorphous materials of all sorts, they were 1% high and 2% for 50 bond lengths, and 1% high and 13% for 53 coordination numbers. No formation energy or thermal conductivity was compared.", "properties": {"density": {"bar": "met", "least_change_taken_as_resolved": "12%"}, "Young's modulus": {"bar": "missed, with an error in a change of 21% (23% among films), against a bar of 11% and 64% for predicting no change", "least_change_taken_as_resolved": "26%"}, "refractive index": {"bar": "missed, with an error in a change of 4.1% among films, against a bar of 3.5% and 19% for predicting no change", "least_change_taken_as_resolved": "7%"}, "dielectric constant κ": {"bar": "missed, with an error in a change of 37% (45% among films), against a bar of 15% and 90% for predicting no change", "least_change_taken_as_resolved": "57%"}, "Tauc gap": {"bar": "missed, with an error in a change of 23%, against a bar of 9% and 39% for predicting no change", "least_change_taken_as_resolved": "26%"}, "mean bond length": {"bar": "missed, with an error in a change of 2.7% among films, against a bar of 2% and 22% for predicting no change", "least_change_taken_as_resolved": "4%"}, "mean coordination number": {"bar": "missed, with an error in a change of 13% (15% among films), against a bar of 10% and 69% for predicting no change", "least_change_taken_as_resolved": "17%"}}}, "known_limit": "In the comparison with measurements, five of nine films with much La or Zr had a calculated κ of 1.6 to 1.8 times the measured one, though two of LaLuO₃ had a third too little. So a rise in κ that comes from adding either may not be real.", "atoms_in_the_cell": {"La": 10, "O": 65, "Si": 14, "Zr": 11}, "density_g_per_cm3": 4.587, "youngs_modulus_gpa": 71.751, "mean_coordination": 5.629, "mean_bond_length_angstrom": 2.133, "formation_energy_ev_per_atom": -3.426, "static_dielectric_constant": 15.124, "refractive_index": 1.878, "tauc_gap_ev": 5.578, "bulk_modulus_gpa": 70.907, "shear_modulus_gpa": 26.947, "electronic_dielectric_constant": 3.442, "hse06_gap_between_levels_at_gamma_ev": 5.446, "failures": [], "structure_from_the_learned_potential": {"cubic_cell_side_angstrom": 11.126, "positions_angstrom": {"La": [[7.522, 0.764, 9.919], [2.348, 10.028, 6.21], [9.516, 4.308, 0.491], [6.096, 9.503, 1.063], [3.17, 4.081, 10.928], [4.223, 7.028, 4.043], [4.621, 7.564, 7.821], [0.441, 4.737, 8.315], [9.19, 3.369, 4.467], [3.036, 0.124, 2.357]], "O": [[8.843, 7.621, 9.738], [11.064, 9.793, 9.535], [7.895, 5.093, 2.048], [0.392, 8.162, 4.614], [4.294, 9.994, 7.61], [5.431, 3.975, 1.083], [8.009, 7.722, 1.102], [3.124, 0.668, 9.082], [9.314, 7.892, 7.021], [10.338, 8.866, 0.611], [7.901, 7.824, 4.928], [1.098, 9.98, 1.868], [8.876, 2.369, 6.8], [5.562, 1.248, 8.334], [3.902, 8.824, 1.802], [6.088, 7.344, 10.379], [2.013, 3.138, 8.879], [9.973, 0.817, 0.525], [6.994, 2.11, 3.791], [4.198, 2.141, 3.102], [6.291, 9.762, 3.495], [6.254, 11.004, 5.606], [0.075, 2.28, 5.801], [2.366, 3.145, 4.758], [4.761, 3.587, 9.392], [0.511, 6.555, 6.795], [7.655, 5.395, 10.457], [10.582, 3.806, 2.636], [5.422, 10.447, 9.954], [0.51, 1.029, 8.464], [2.769, 4.203, 2.383], [6.191, 6.913, 2.703], [0.872, 4.73, 0.39], [1.684, 0.557, 4.461], [9.677, 3.313, 9.27], [5.366, 8.352, 5.649], [8.021, 2.348, 1.018], [9.233, 5.722, 4.596], [1.984, 8.382, 8.312], [6.964, 6.652, 8.038], [7.151, 3.238, 8.5], [2.882, 6.023, 9.219], [10.375, 6.491, 2.129], [2.391, 1.462, 6.76], [7.769, 0.011, 1.965], [2.401, 8.106, 10.866], [1.91, 0.898, 0.435], [8.808, 0.085, 8.346], [3.892, 10.056, 4.454], [4.664, 5.875, 6.279], [5.107, 3.255, 6.714], [0.387, 6.807, 9.534], [2.656, 7.688, 5.707], [9.445, 8.815, 3.259], [8.03, 9.845, 10.767], [9.453, 1.326, 3.212], [5.258, 0.706, 1.199], [4.643, 4.416, 4.27], [1.463, 5.741, 4.376], [4.082, 6.322, 0.903], [11.076, 9.85, 6.722], [1.92, 7.169, 2.16], [6.942, 4.76, 5.56], [9.112, 10.888, 5.401], [9.194, 4.879, 7.364]], "Si": [[5.365, 4.529, 5.766], [7.403, 6.753, 9.594], [5.433, 9.806, 4.917], [1.235, 6.937, 5.409], [8.681, 3.452, 7.992], [1.571, 1.878, 5.363], [3.109, 7.603, 1.111], [8.887, 8.548, 0.002], [5.561, 2.895, 8.231], [3.467, 3.463, 3.626], [1.956, 7.297, 9.529], [2.007, 1.614, 8.375], [4.572, 11.095, 8.759], [8.931, 1.128, 1.711]], "Zr": [[0.884, 5.117, 2.409], [10.12, 0.68, 7.119], [8.133, 6.321, 6.267], [0.447, 10.807, 0.09], [0.096, 8.338, 2.41], [8.364, 6.875, 3.069], [6.026, 2.288, 2.001], [6.247, 5.832, 0.961], [9.662, 8.968, 5.308], [10.875, 8.384, 8.272], [7.597, 0.214, 4.087]]}}, "structure_relaxed_by_dft": {"cubic_cell_side_angstrom": 11.147, "positions_angstrom": {"La": [[7.532, 0.755, 9.927], [2.36, 10.046, 6.23], [9.54, 4.297, 0.502], [6.111, 9.514, 1.075], [3.177, 4.097, 10.94], [4.221, 7.047, 4.052], [4.631, 7.571, 7.836], [0.446, 4.755, 8.329], [9.19, 3.386, 4.487], [3.042, 0.113, 2.382]], "O": [[8.854, 7.648, 9.757], [11.084, 9.831, 9.557], [7.906, 5.096, 2.062], [0.397, 8.162, 4.613], [4.295, 10.003, 7.64], [5.436, 3.981, 1.074], [8.029, 7.741, 1.112], [3.118, 0.664, 9.1], [9.329, 7.917, 7.031], [10.362, 8.879, 0.608], [7.926, 7.838, 4.923], [1.115, 9.99, 1.861], [8.903, 2.382, 6.82], [5.561, 1.24, 8.346], [3.907, 8.849, 1.797], [6.099, 7.354, 10.401], [1.996, 3.144, 8.91], [9.999, 0.815, 0.54], [7.005, 2.116, 3.795], [4.193, 2.153, 3.097], [6.315, 9.766, 3.505], [6.263, 11.024, 5.608], [0.079, 2.274, 5.813], [2.36, 3.154, 4.75], [4.757, 3.576, 9.393], [0.507, 6.544, 6.786], [7.685, 5.41, 10.481], [10.606, 3.826, 2.658], [5.427, 10.474, 9.989], [0.508, 1.03, 8.461], [2.775, 4.223, 2.374], [6.203, 6.92, 2.713], [0.861, 4.744, 0.393], [1.71, 0.552, 4.482], [9.694, 3.336, 9.301], [5.398, 8.355, 5.675], [8.029, 2.338, 1.019], [9.254, 5.736, 4.607], [1.968, 8.396, 8.32], [6.982, 6.657, 8.055], [7.166, 3.223, 8.522], [2.867, 6.027, 9.232], [10.391, 6.51, 2.138], [2.41, 1.484, 6.777], [7.795, 11.137, 1.978], [2.41, 8.118, 10.871], [1.915, 0.926, 0.459], [8.84, 0.091, 8.361], [3.907, 10.031, 4.457], [4.665, 5.88, 6.299], [5.132, 3.257, 6.714], [0.373, 6.831, 9.548], [2.665, 7.713, 5.732], [9.47, 8.856, 3.265], [8.044, 9.867, 10.793], [9.462, 1.336, 3.223], [5.278, 0.696, 1.231], [4.646, 4.429, 4.274], [1.524, 5.77, 4.362], [4.093, 6.34, 0.906], [11.101, 9.865, 6.727], [1.919, 7.19, 2.147], [6.954, 4.793, 5.556], [9.121, 10.902, 5.416], [9.2, 4.889, 7.378]], "Si": [[5.377, 4.542, 5.77], [7.416, 6.764, 9.615], [5.456, 9.805, 4.926], [1.249, 6.949, 5.414], [8.698, 3.462, 8.017], [1.583, 1.882, 5.376], [3.115, 7.623, 1.105], [8.905, 8.57, 0.008], [5.572, 2.887, 8.235], [3.467, 3.481, 3.624], [1.946, 7.311, 9.536], [2.005, 1.62, 8.389], [4.572, 11.111, 8.789], [8.944, 1.119, 1.719]], "Zr": [[0.888, 5.133, 2.41], [10.139, 0.681, 7.109], [8.153, 6.351, 6.28], [0.462, 10.841, 0.097], [0.093, 8.357, 2.408], [8.378, 6.888, 3.075], [6.027, 2.297, 2.015], [6.256, 5.838, 0.971], [9.691, 8.984, 5.307], [10.871, 8.421, 8.301], [7.611, 0.211, 4.095]]}}, "run_times": ["melt and quench on the learned potential PET-MAD-S 1.6 (with VASP's single points, to correct its pressure), 6 runs (97 to 102 atoms): 5,049 to 6,894 s each on 4 vCPUs (AMD EPYC, Intel Xeon).", "r²SCAN+rVV10 relaxation in VASP, 6 runs (97 to 102 atoms): 320 to 1,469 s each on 16 vCPUs (AMD EPYC, Intel Xeon).", "r²SCAN response to a field in VASP, 4 runs (97 to 102 atoms): 1,616 to 4,037 s each on 16 vCPUs (AMD EPYC, Intel Xeon).", "r²SCAN+rVV10 force constants in VASP, 4 runs (97 to 102 atoms): 636 to 1,105 s each on 16 vCPUs (AMD EPYC, Intel Xeon).", "r²SCAN+rVV10 elastic constants in VASP, 6 runs (97 to 102 atoms): 1,163 to 1,985 s each on 16 vCPUs (AMD EPYC, Intel Xeon).", "HSE06 levels in VASP, 4 runs (97 to 102 atoms): 205 to 493 s each on 16 vCPUs (AMD EPYC, Intel Xeon).", "r²SCAN optical spectrum in VASP, 4 runs (97 to 102 atoms): 946 to 1,634 s each on 16 vCPUs (AMD EPYC, Intel Xeon).", "r²SCAN response to a field in VASP (again, by damped steps, as the Born charges had missed their sum rule), 2 runs (97 to 102 atoms): 2,714 to 3,364 s each on 16 vCPUs (AMD EPYC)."]}